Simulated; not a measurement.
{"formula": "KNaZnP2O7", "space_group": "P2_1/c", "property": "phonon spectrum", "method": {"name": "harmonic phonons by finite displacements in r²SCAN", "program": "The DFT code for the forces and phonopy 4.13 for the interpolation, with our own scripts for the force constants and sums", "known_error": "In our tests of r²SCAN on insulators without moments, the highest optical frequency at Γ, without any longitudinal shift, was typically 1.3% from the measured one (91 crystals) and the entropy at 298 K 1.2% (62), with nine in ten within about 6 and 4%, but one soft polar mode was 30% too low."}, "notes": ["The force constants are from frozen waves at 8 distinct wavevectors, on a superlattice that is at least 14 Å across.", "The LO–TO splitting is from Born charges and ε∞ found by perturbation theory with r²SCAN.", "The optical frequencies at Γ are without the shift of the longitudinal modes.", "The sums over the modes are given whether or not the crystal survives to each temperature, and leave out anharmonicity and thermal expansion.", "An instability between the calculated wavevectors could be missed, as could a weak one to a uniform strain.", "The Debye temperature is that of a Debye spectrum with the same mean frequency, and can lie far from the usual one, which rests on the sound waves.", "The dispersion's lines are in the reciprocal axes of the conventional cell, and run from Γ up to the wave that doubles the primitive cell. A point with * is interpolated, which is least sure for the lowest branches, and can make a real mode imaginary. At ζ = 0 the longitudinal modes have their shift for that direction. Only the lowest and the highest modes are listed, and … stands for the rest.", "Wavevectors q are in the reciprocal axes of the conventional cell.", "The remaining notes are on the crystal's structure and ground state.", "The gap in r²SCAN is typically 20 to 30% too narrow, by our tests."], "structure": {"cell": {"a": 7.431, "b": 7.278, "c": 14.47, "beta": 120.21}, "sites": [["K", "4e", 0.0056, 0.206, 0.1018], ["Na", "4e", 0.486, 0.5247, 0.6125], ["Zn", "4e", 0.4489, 0.0198, 0.6205], ["P", "4e", 0.2254, 0.2137, 0.3993], ["P", "4e", 0.2286, 0.7179, 0.2046], ["O", "4e", 0.0089, 0.7052, 0.2028], ["O", "4e", 0.2122, 0.642, 0.6246], ["O", "4e", 0.2398, 0.0541, 0.4714], ["O", "4e", 0.2636, 0.0986, 0.9487], ["O", "4e", 0.2745, 0.5213, 0.1839], ["O", "4e", 0.3585, 0.1817, 0.3471], ["O", "4e", 0.3815, 0.7366, 0.822]], "relaxed_in": "r²SCAN", "starting_structure": "a calculated one from the Materials Project"}, "values": {"has_imaginary_modes": false, "highest_frequency_cm-1": 1219, "optical_frequencies_at_gamma_cm-1": [53, 54, 56, 63, 66, 67, 71, 75, 77, 80, 90, 92, 94, 94, 98, 99, 99, 100, 102, 104, 105, 110, 111, 113, 117, 117, 118, 120, 121, 126, 127, 127, 129, 137, 137, 139, 152, 155, 156, 159, 162, 166, 178, 184, 194, 196, 203, 209, 212, 216, 218, 224, 228, 238, 239, 239, 243, 244, 260, 260, 264, 272, 277, 280, 280, 296, 301, 305, 307, 338, 339, 341, 342, 379, 379, 380, 380, 431, 432, 434, 436, 459, 461, 462, 464, 488, 488, 488, 493, 514, 519, 520, 524, 534, 534, 538, 545, 550, 551, 560, 562, 597, 599, 613, 616, 626, 628, 632, 635, 721, 726, 731, 732, 900, 907, 912, 920, 992, 995, 995, 996, 1024, 1029, 1035, 1043, 1054, 1055, 1065, 1066, 1069, 1115, 1115, 1121, 1160, 1160, 1164, 1175, 1175, 1178, 1193, 1212], "highest_longitudinal_frequency_at_gamma_cm-1": 1219, "frequencies_at_zone_boundary_cm-1": {"q = (0, 0, 1/2)": [29, 29, 36, 36, 54, 54, 65, 65, 72, 72, 78, 78, 82, 82, 85, 85, 96, 96, 100, 100, 101, 101, 108, 108, 112, 112, 115, 115, 116, 116, 123, 123, 126, 126, 131, 131, 137, 137, 142, 142, 155, 155, 163, 163, 181, 181, 187, 187, 201, 201, 214, 214, 217, 217, 226, 226, 236, 236, 241, 241, 257, 257, 265, 265, 274, 274, 280, 280, 301, 301, 308, 308, 338, 338, 343, 343, 379, 379, 380, 380, 432, 432, 435, 435, 459, 459, 463, 463, 488, 488, 494, 494, 520, 520, 523, 523, 536, 536, 542, 542, 552, 552, 561, 561, 598, 598, 615, 615, 627, 627, 634, 634, 726, 726, 731, 731, 905, 905, 922, 922, 993, 993, 996, 996, 1026, 1026, 1040, 1040, 1054, 1054, 1066, 1066, 1110, 1110, 1120, 1120, 1160, 1160, 1167, 1167, 1187, 1187, 1208, 1208], "q = (1/2, 0, 1/2)": [41, 41, 59, 59, 70, 70, 74, 74, 78, 78, 83, 83, 88, 88, 93, 93, 94, 94, 96, 96, 102, 102, 104, 104, 109, 109, 116, 116, 119, 119, 126, 126, 131, 131, 132, 132, 135, 135, 146, 146, 156, 156, 171, 171, 171, 171, 176, 176, 196, 196, 200, 200, 215, 215, 227, 227, 234, 234, 250, 250, 260, 260, 262, 262, 270, 270, 275, 275, 301, 301, 310, 310, 340, 340, 349, 349, 374, 374, 380, 380, 430, 430, 433, 433, 459, 459, 462, 462, 486, 486, 494, 494, 518, 518, 527, 527, 538, 538, 548, 548, 559, 559, 568, 568, 602, 602, 611, 611, 629, 629, 632, 632, 724, 724, 733, 733, 903, 903, 966, 966, 993, 993, 997, 997, 1025, 1025, 1040, 1040, 1054, 1054, 1066, 1066, 1088, 1088, 1137, 1137, 1155, 1155, 1175, 1175, 1181, 1181, 1193, 1193], "q = (1/2, 0, 0)": [42, 55, 59, 59, 61, 67, 70, 72, 77, 77, 80, 80, 88, 88, 89, 91, 92, 98, 100, 100, 101, 102, 102, 104, 106, 112, 117, 118, 120, 120, 123, 125, 125, 127, 130, 135, 138, 144, 149, 152, 152, 162, 167, 169, 172, 173, 178, 180, 180, 198, 198, 208, 212, 214, 220, 231, 234, 239, 246, 253, 260, 260, 260, 266, 269, 269, 274, 276, 298, 303, 305, 314, 339, 341, 343, 354, 375, 376, 377, 382, 430, 431, 432, 434, 457, 461, 461, 462, 485, 487, 492, 495, 518, 521, 522, 530, 536, 538, 545, 549, 554, 563, 565, 571, 602, 602, 610, 612, 628, 629, 630, 634, 723, 725, 732, 733, 902, 913, 922, 993, 994, 995, 997, 1007, 1025, 1027, 1037, 1041, 1053, 1056, 1060, 1065, 1069, 1103, 1131, 1143, 1155, 1156, 1175, 1177, 1181, 1186, 1191, 1192], "q = (0, 1/2, 0)": [48, 48, 58, 58, 64, 64, 68, 68, 73, 73, 78, 78, 86, 86, 90, 90, 92, 92, 94, 94, 99, 99, 104, 104, 110, 110, 117, 117, 126, 126, 127, 127, 129, 129, 135, 135, 142, 142, 145, 145, 157, 157, 160, 160, 177, 177, 183, 183, 196, 196, 205, 205, 214, 214, 221, 221, 238, 238, 239, 239, 257, 257, 265, 265, 276, 276, 282, 282, 299, 299, 308, 308, 338, 338, 341, 341, 378, 378, 381, 381, 432, 432, 435, 435, 460, 460, 465, 465, 487, 487, 490, 490, 517, 517, 522, 522, 534, 534, 539, 539, 555, 555, 558, 558, 609, 609, 614, 614, 629, 629, 632, 632, 726, 726, 728, 728, 903, 903, 914, 914, 994, 994, 996, 996, 1032, 1032, 1035, 1035, 1052, 1052, 1071, 1071, 1086, 1086, 1120, 1120, 1163, 1163, 1172, 1172, 1195, 1195, 1217, 1217], "q = (1/2, 1/2, 0)": [50, 50, 63, 63, 70, 70, 74, 74, 82, 82, 83, 83, 85, 85, 89, 89, 95, 95, 99, 99, 104, 104, 107, 107, 109, 109, 121, 121, 123, 123, 127, 127, 133, 133, 136, 136, 139, 139, 147, 147, 162, 162, 170, 170, 174, 174, 177, 177, 184, 184, 197, 197, 213, 213, 224, 224, 235, 235, 249, 249, 257, 257, 263, 263, 271, 271, 275, 275, 299, 299, 311, 311, 341, 341, 344, 344, 376, 376, 376, 376, 430, 430, 434, 434, 459, 459, 462, 462, 485, 485, 490, 490, 521, 521, 526, 526, 538, 538, 548, 548, 561, 561, 562, 562, 607, 607, 610, 610, 628, 628, 632, 632, 727, 727, 728, 728, 912, 912, 934, 934, 995, 995, 997, 997, 1031, 1031, 1032, 1032, 1053, 1053, 1066, 1066, 1084, 1084, 1134, 1134, 1169, 1169, 1178, 1178, 1182, 1182, 1201, 1201], "q = (1/2, 1/2, 1/2)": [53, 53, 64, 64, 70, 70, 72, 72, 80, 80, 80, 80, 88, 88, 92, 92, 95, 95, 98, 98, 104, 104, 112, 112, 116, 116, 118, 118, 124, 124, 125, 125, 127, 127, 129, 129, 140, 140, 150, 150, 167, 167, 168, 168, 170, 170, 178, 178, 190, 190, 193, 193, 214, 214, 223, 223, 238, 238, 249, 249, 258, 258, 261, 261, 271, 271, 275, 275, 300, 300, 310, 310, 341, 341, 343, 343, 376, 376, 376, 376, 432, 432, 432, 432, 459, 459, 461, 461, 486, 486, 489, 489, 522, 522, 526, 526, 539, 539, 547, 547, 561, 561, 562, 562, 608, 608, 610, 610, 630, 630, 630, 630, 727, 727, 728, 728, 914, 914, 932, 932, 995, 995, 996, 996, 1031, 1031, 1032, 1032, 1053, 1053, 1065, 1065, 1085, 1085, 1134, 1134, 1171, 1171, 1173, 1173, 1187, 1187, 1199, 1199], "q = (0, 1/2, 1/2)": [54, 54, 56, 56, 65, 65, 66, 66, 76, 76, 78, 78, 80, 80, 91, 91, 96, 96, 97, 97, 100, 100, 110, 110, 111, 111, 115, 115, 116, 116, 126, 126, 130, 130, 133, 133, 142, 142, 142, 142, 159, 159, 160, 160, 177, 177, 179, 179, 202, 202, 203, 203, 214, 214, 225, 225, 236, 236, 239, 239, 256, 256, 266, 266, 277, 277, 279, 279, 303, 303, 304, 304, 338, 338, 341, 341, 378, 378, 380, 380, 432, 432, 434, 434, 460, 460, 464, 464, 487, 487, 489, 489, 520, 520, 520, 520, 536, 536, 538, 538, 555, 555, 558, 558, 610, 610, 613, 613, 629, 629, 632, 632, 727, 727, 727, 727, 909, 909, 909, 909, 994, 994, 996, 996, 1032, 1032, 1035, 1035, 1055, 1055, 1064, 1064, 1090, 1090, 1120, 1120, 1163, 1163, 1171, 1171, 1195, 1195, 1216, 1216]}, "dispersion_cm-1": {"(ζ, 0, 0)": {"ζ = 0": [0, 0, 0, 53, 54, 56, 63, 66, 67, 71, 75, 80, 81, 92, 93, 94, 94, "…", 1175, 1178, 1181, 1193, 1212], "ζ = 1/4*": [32, 38, 53, 56, 61, 64, 70, 72, 76, 77, 79, 79, 83, 86, 88, "…", 1174, 1180, 1181, 1193, 1205], "ζ = 1/2": [42, 55, 59, 59, 61, 67, 70, 72, 77, 77, 80, 80, 88, 88, 89, "…", 1177, 1181, 1186, 1191, 1192]}, "(0, ζ, 0)": {"ζ = 0": [0, 0, 0, 53, 54, 56, 63, 66, 68, 71, 75, 77, 80, 90, 93, 94, 94, "…", 1175, 1175, 1193, 1212, 1219], "ζ = 1/4*": [30, 36, 49, 51, 55, 59, 63, 65, 70, 73, 77, 79, 82, 86, 88, "…", 1174, 1184, 1196, 1214, 1218], "ζ = 1/2": [48, 48, 58, 58, 64, 64, 68, 68, 73, 73, 78, 78, 86, 86, 90, 90, 92, 92, 94, 94, 99, 99, 104, 104, 110, 110, 117, 117, 126, 126, "…", 1120, 1120, 1163, 1163, 1172, 1172, 1195, 1195, 1217, 1217]}, "(0, 0, ζ)": {"ζ = 0": [0, 0, 0, 53, 54, 56, 63, 66, 67, 71, 75, 77, 80, 90, 94, 94, 97, "…", 1175, 1178, 1193, 1204, 1212], "ζ = 1/4*": [14, 19, 30, 43, 50, 60, 63, 65, 70, 70, 76, 79, 80, 86, 90, "…", 1171, 1182, 1191, 1206, 1211], "ζ = 1/2": [29, 29, 37, 37, 54, 54, 65, 65, 72, 72, 78, 78, 82, 82, 85, 85, 96, 96, 100, 100, 101, 101, 108, 108, 112, 112, 115, 115, 116, 116, "…", 1119, 1119, 1160, 1160, 1167, 1167, 1187, 1187, 1208, 1208]}}, "density_of_states": {"bin_width_cm-1": 100, "percent_of_modes": [14, 21, 13, 8, 8, 8, 5, 3, 0, 6, 7, 6, 1]}, "mean_frequency_cm-1": 445, "mean_frequency_by_element_cm-1": {"K": 97, "Na": 210, "Zn": 190, "P": 636, "O": 509}, "debye_temperature_of_the_mean_frequency_K": 853, "widest_gap_cm-1": 167, "branch_groups": [{"branches": 72, "range_cm-1": [0, 318], "kinetic_energy_percent": {"O": 43, "K": 17, "Na": 16, "Zn": 15}}, {"branches": 4, "range_cm-1": [337, 354], "kinetic_energy_percent": {"O": 84}}, {"branches": 4, "range_cm-1": [374, 382], "kinetic_energy_percent": {"O": 82, "P": 10}}, {"branches": 4, "range_cm-1": [430, 437], "kinetic_energy_percent": {"O": 84, "P": 10}}, {"branches": 4, "range_cm-1": [457, 465], "kinetic_energy_percent": {"O": 86}}, {"branches": 4, "range_cm-1": [485, 499], "kinetic_energy_percent": {"O": 85, "P": 13}}, {"branches": 12, "range_cm-1": [514, 581], "kinetic_energy_percent": {"O": 74, "P": 23}}, {"branches": 4, "range_cm-1": [597, 616], "kinetic_energy_percent": {"O": 79, "P": 18}}, {"branches": 4, "range_cm-1": [626, 635], "kinetic_energy_percent": {"O": 72, "P": 26}}, {"branches": 4, "range_cm-1": [721, 733], "kinetic_energy_percent": {"O": 54, "P": 46}}, {"branches": 8, "range_cm-1": [900, 1008], "kinetic_energy_percent": {"O": 87, "P": 13}}, {"branches": 4, "range_cm-1": [1024, 1043], "kinetic_energy_percent": {"O": 78, "P": 22}}, {"branches": 8, "range_cm-1": [1052, 1143], "kinetic_energy_percent": {"O": 59, "P": 41}}, {"branches": 8, "range_cm-1": [1155, 1219], "kinetic_energy_percent": {"O": 57, "P": 43}}], "zero_point_energy_meV_per_atom": 82.7, "vibrational_free_energy_meV_per_atom": {"50 K": 82, "100 K": 80, "200 K": 69, "298 K": 51, "600 K": -36, "1000 K": -205}, "vibrational_entropy_J_per_K_mol_atoms": {"50 K": 2.1, "100 K": 6.5, "200 K": 14.3, "298 K": 20.6, "600 K": 34.4, "1000 K": 46.0}, "isochoric_heat_capacity_J_per_K_mol_atoms": {"50 K": 4.2, "100 K": 8.7, "200 K": 14.0, "298 K": 17.2, "600 K": 21.9, "1000 K": 23.7}, "isochoric_specific_heat_at_298_K_J_per_g_K": 0.685, "mean_on_site_force_constant_N_per_m": {"K": 25, "Na": 67, "Zn": 201, "P": 1026, "O": 357}, "rms_displacement_along_one_axis_at_298_K_Å": {"K": 0.162, "Na": 0.118, "Zn": 0.102, "P": 0.098, "O": 0.126}, "rms_displacement_along_one_axis_at_0_K_Å": {"K": 0.07, "Na": 0.064, "Zn": 0.045, "P": 0.045, "O": 0.064}, "rms_displacement_by_axis_at_298_K_Å": {"K": {"a": 0.184, "b": 0.149, "c": 0.165}, "Na": {"a": 0.115, "b": 0.111, "c": 0.129}, "Zn": {"a": 0.097, "b": 0.102, "c": 0.111}, "P": {"a": 0.089, "b": 0.102, "c": 0.108}, "O": {"a": 0.122, "b": 0.126, "c": 0.136}}}, "ground_state": {"method": "r²SCAN", "program": "dft", "energy_above_hull_meV_per_atom": 0, "magnetic_order": "none"}, "notes_on_the_results": {"notes": ["The zone's boundary is listed only where a wave doubles the cell. The softest mode there has 35% of its kinetic energy on O, 19% on P, 19% on K and 19% on Zn, and moves the atoms mostly along a. K moves furthest."]}, "run_times": {"this_property": ["r²SCAN single point, 328 runs: from 16 s to 3.6 min (both of those: 48 atoms, 32 k-points) on 16 vCPUs, summing to 5.6 h.", "r²SCAN DFPT permittivity and Born charges with their ground state (48 atoms, 18 k-points, further k-points of its own for the field's response): 30 s on 16 vCPUs (AMD EPYC).", "phonopy, phonon spectrum and thermal properties from given force constants (48 atoms): 21 s on 4 vCPUs (AMD EPYC).", "phonopy, phonon density of states from given force constants (48 atoms): 7 s on 4 vCPUs (AMD EPYC).", "phonopy, phonon dispersion from given force constants (48 atoms): 3 s on 4 vCPUs (AMD EPYC).", "Together these used 89 vCPU-hours."]}}